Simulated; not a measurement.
{"film": "Ni2Si", "face": "δ-Ni₂Si(100)", "precursor": "Ni(CH2CHCH2)Cp", "co_reactants": ["SiHCl3", "H2"], "abbreviations": {"CpH": "cyclopentadiene, C5H6", "Cp": "cyclopentadienyl, C5H5"}, "about": "A calculated cycle of thermal atomic layer deposition (ALD), in growth on one face of the film itself, so it says nothing of nucleation on another material. Its values are calculated, and use a measurement only where they say so. The precursor and the process may never have been tried, and volatility wasn't calculated. * marks an adsorbed species, (g) a gas and (s) a solid. Formulas show which atoms are joined, and no multiple bonds.", "caveat": "In rev-vdW-DF2's tests of this slab with Cl, CO and an adatom, a finer k-mesh than the energies' moved an energy of adsorption by up to 0.007 eV (0.5%), a wider cell (where the site was the same) by 0.009 eV (0.7%), and more held layers by 0.07 eV (5.0%), where the percentages are of those energies' mean size. The film is taken to be this form of the crystal, though it may grow in another, or be amorphous.", "series": ["Thermal ALD on δ-Ni₂Si(100) with SiHCl3 and then H2, in which the metal's precursor changes", "Thermal ALD on δ-Ni₂Si(100) from Ni(CH2CHCH2)Cp, in which the co-reactant changes", "Thermal ALD from Ni(CH2CHCH2)Cp and SiHCl3 and then H2, in which the film or its face changes"], "conditions": "Ni(CH2CHCH2)Cp at 10 Pa for 2 s, then SiHCl3 at 100 Pa for 10 s, then H2 at 100 Pa for 10 s, each followed by 5 s in vacuum.", "method": {"slab": "The slab was cut from the crystal at rev-vdW-DF2's lattice (a = 5.016, b = 3.715, c = 7.040 Å), and is 6.9 Å thick, with its lowest 44% of atoms held and Ni outermost. In rev-vdW-DF2 it had the lowest surface energy, by only 1 to 3%, of 57 endings of 9 low-index faces that aren't polar, each in its smallest cell, at chemical potentials midway between those of the film's equilibria with its two neighbouring solids.", "dft": "Plane-wave PAW DFT in our DFT code. Each adsorbed fragment and each step was calculated alone on a slab about 11 to 14 Å wide. Learned potentials proposed poses and paths, and rev-vdW-DF2 gave the structures and the adsorbates' harmonic vibrations. r²SCAN+rVV10, optB88-vdW and RPBE are single points on those. optB88-vdW is close kin to rev-vdW-DF2, so their agreement shows little. RPBE has no dispersion, and can leave a molecule unbound on those structures, which acts as a false barrier to its landing, so its kinetics means little for bulky precursors.", "network": "The steps were listed by rule: the loss of each ligand, the scissions of small fragments, chosen transfers of H and of ligands, and the ways to volatile products. A step outside that list may be faster. A metal complex or silane that any of our cycles doses is taken only in the pose in which it lands, even where a step makes it on the face. Some have a form that is lower by 0.2 to about 2 eV, so such a step can be far too slow. A larger ligand breaks down only by the one or two routes that a rough search with the learned potential PET-MAD found easiest, and takes H in one order. That choice matters: for one Ru precursor, adding other cycles' carbon fragments cut the growth 7 to 600 times, and the precursor's own deposition thousands of times.", "rates": "Harmonic transition-state theory, on the adsorbates' own modes less a saddle's lowest, with those under 50 cm⁻¹ raised to that, and ideal gases with their full entropy. There's no tunnelling, and equivalent paths count once. Diffusion and a molecule's landing in its adsorbed state are assumed to have no barrier. An atom joins or leaves a solid, with no barrier, as a bare adatom. On a flat face a lone one usually lies well above the solid, so the last ligand may leave more easily at a real step or island. A metal atom can also do so with one of the face's O, as at a kink, and in a further run with one halogen. Either can give etching, which may or may not be real. Where DFT's layers of a compound film's own elements, or of Al or Zn, gather into islands, atoms also pass straight between those and the solids, which can speed etching as well as growth, though a step's values are a lone adatom's. Other atoms first have to leave theirs.", "simulation": "Our own mean-field rate equations, with 15 sites a nm² and nothing fitted to measurements, ran from the clean face for up to 100 cycles. Residues can go on building up for thousands, so even a growth that isn't marked as still changing may later fall, or stop. By-products never return, one with a metal, Si or B but no C or H leaves no faster than its vapour pressure in that functional allows (where it isn't also a reactant, and the calculated solids and 100 Pa of O2 can make it up; RPBE's is often many powers of ten above the others', and can give false etching), and the face keeps its structure. In a cycle, residues stay on top and block the face, and a solid that their chemical potentials favour is only noted. The precursor was also run by itself, on the steps that all its cycles on this face share, and once more with its metal's carbides, nitrides, oxides and phosphides free to grow and one atomic layer of the film within reach. Any carbon of its own can also become graphite, with no barrier, in a third such run, and in no other. In those three its own O, and its N except on a nitride, are crowded as its other fragments are. No other solid has a surface of its own, so the model can miss the growth of an oxide that ends a real window. The cycles ended sooner only where they repeated exactly, or were very slow to integrate. Any others are marked as still changing if their deposit varied by over 5% plus 0.005 atoms a nm² in the last 30, unless they swing. A swing's mean can depend on the time steps. The metal and each calculated compound of the film's two elements can grow, with no barrier to nucleation or to mixing, though a bare metal atom reaches a compound only through its pure solid, and one atomic layer of the earlier film can react in each cycle, or in the whole of a reactant's run by itself. Many windows rest on that depth. Si or B that nothing takes up stays adsorbed, so its dose limits itself by assumption. Bare foreign adatoms that are under 1e-20 a site name no solid, unless the face also holds islands of them, or bare carbon chains.", "crowding": "A fragment's binding weakens as in DFT's layers of it, or of one with the same two or more atoms other than H, and steeply beyond the densest, which a small cell can make too sharp for a large ligand. Any other, and NH3, is raised by the layer's spreading pressure times its van der Waals footprint, and if it's volatile by at most its binding. Any attraction in DFT's layers is left out, unless single atoms gather into islands. A gas with a calculated vapour pressure counts as volatile above 1e-4 Pa, a sharp switch that can itself start or stop the growth. Only this cycle's own layers lend their curves, so another cycle on this face may crowd the same fragment differently. A molecule that may lie on top of the layer takes almost no room, so one that evaporates slowly can pile up past a layer. A metal complex's saddle is raised as its reactants are, and any other by the mean of its two sides. There are no hydrogen bonds between unlike species, so NH3 and H2O are hindered too much. In 5678 of our rev-vdW-DF2 calculations of a fragment or a saddle in a layer of another, made after this rule was chosen, the mean rise was 0.52 eV, and 0.80 eV by this rule, whose mean error was 0.50 eV (77% of the rises' mean size). 40% of those layers were of O, CO, Cl or F, and 75% on pure metals. A full layer can jam, since a step's products need their whole size in it, which can give a false lack of growth. Growth can be very sensitive to those sizes: making one residue 7% smaller cut one cycle's a hundredfold, and giving fragments that differ only in H their own sizes, in place of one, moved some onsets by over 200 K, in several functionals alike. The model also assumes that H crowds only H, that bare metal atoms crowd only each other, that a co-reactant's own O, N, halogen, Si, B, Al or Zn species crowd only each other (but for O beside a halide or oxide precursor), and that all the rest crowd each other. In DFT's layers those groups do crowd each other. The assumption stands in for a real layer's defects and for reactions on top of it, so the groups' amounts can add up to more than a real face holds. One further run has a single group. Where a layer was calculated in two cells, and its lone fragment binds more strongly in the wider one than in the narrower, that gain is left out, as is any smaller repulsion."}, "checks_against_measurements": ["This model missed our pass mark against published processes (70% of each outcome right, and temperatures within 50 K, better than guessing their median and 75% in order). So did an earlier version, whose cases guided its changes. It ran at its own doses, on flat faces, and is fitted to no case, but wasn't built blind to any. Growth counted, self-limited or not, at any temperature that the paper tried, unless one foreign solid stayed favoured. The figures are rev-vdW-DF2's. Its new cases are too few for a pass. Of 6 processes that grew the metal, it grew it in 3, but all of those are just old cases with one more dose. In 6 that grew an oxide or a nitride, it grew no metal, but nothing else either. For 7 precursors, its temperatures of decomposition were a mean 219 K from the published ones (42% of the absolute temperature; +162 K with its sign), or 120 K (23%; +40 K) if their carbon can become graphite, against 85 K for guessing their median. Many of the published ones are only upper bounds, and one is disputed. On the old cases, which are no test of the changes, it grew the metal in 19 of the 24 that did (RPBE in 4, and rev-vdW-DF2 in 2 if every adsorbate crowds every other), and wrongly in 3 of the 11 that didn't. It was off by 78 K (16%; +58 K) in 18 lowest reported temperatures of growth, against 47 K for guessing, and by 267 K (50%; +255 K) in 8 of decomposition, or 126 K (24%; +37 K) with graphite, against 86 K. Temperatures outside 50 to 650 °C count as those ends, and without graphite 9 of the 15 precursors didn't decompose below 650 °C. Most of the processes that grew the metal burn the ligands of Ru, Rh or Ir, and none confirms the model's growth from a chloride, or of a silicide or an aluminide.", "Against the tabulated enthalpies of 26 whole reactions of 12 precursors (halides, carbonyls and RuO₄), for each molecule of precursor, the mean absolute error was 1.57 eV (47% of the mean size) in rev-vdW-DF2, 1.59 (47%) in r²SCAN+rVV10, 1.94 (57%) in optB88-vdW and 1.76 (52%) in RPBE. Every one was too far uphill in every method, so the methods' spread doesn't show this error. VASP repeated three of them in all but RPBE, and was a further 0.05 to 0.36 eV uphill (2% to 13% of the error). In rev-vdW-DF2, 93 differences between them of over 0.3 eV (5.1 on average) were 15% off, and 95% had the right sign. So rev-vdW-DF2 missed our pass mark (0.5 eV and 15%). For 3 that burn two precursors' ligands, the mean absolute error was 5.53 eV (8.9% of the mean size) in rev-vdW-DF2, 4.46 (7.1%) in r²SCAN+rVV10, 5.67 (9.1%) in optB88-vdW and 4.88 (7.8%) in RPBE. So rev-vdW-DF2 missed our pass mark (the same).", "Against 15 barriers of small molecules on Ru, Rh, Ir and NiAl, derived from measurements (three are those of functionals that match molecular beams, one of them RPBE), the mean absolute error was 0.41 eV (46% of the mean size) in rev-vdW-DF2, 0.50 (55%) in r²SCAN+rVV10, 0.35 (39%) in optB88-vdW and 0.16 (18%) in RPBE. On average rev-vdW-DF2 put the 7 from the gas 0.56 eV (77%) too low, the 5 splittings on the surface 0.29 eV (31%) too low and the 3 recombinations 0.28 eV (22%) too high. In rev-vdW-DF2, 29 differences between them of over 0.2 eV (0.87 on average) were 58% off, and 86% had the right sign. So rev-vdW-DF2 missed our pass mark (0.2 eV and 25%, with differences under 50% off and 85% right in sign). RPBE met it. Trends between faces are barely tested. No measured case had a halogen, a precursor or a large ligand, or was on Mo or a silicide.", "Against 9 binding energies of H, O and small molecules on Ru, Rh and Ir, derived from measurements, the mean absolute error was 0.33 eV (29% of the mean size) in rev-vdW-DF2, 0.49 (43%) in r²SCAN+rVV10, 0.33 (29%) in optB88-vdW and 0.29 (25%) in RPBE. In rev-vdW-DF2, all of them were too strong. RPBE's error is mostly that of NH₃ and two alkanes, which it binds too weakly or not at all. In rev-vdW-DF2, 7 differences between them of over 0.2 eV (0.61 on average) were 25% off, and 100% had the right sign. So rev-vdW-DF2 missed our pass mark (0.2 eV and 25%, with differences under 50% off and 85% right in sign). Trends between faces are barely tested. No measured case had a halogen, a precursor or a large ligand, or was on Mo or a compound."], "this_network": {"fragments": 86, "steps": {"with a saddle": 125, "with no saddle on their lowest proposed path": 2, "with an estimated top": 1, "dropped, since a fragment of theirs falls apart by itself": 1}, "layers": 15}, "how_steps_are_given": "Each functional's list is the reaction energy and the barrier (electronic, in eV), and log10 of the rate constant per second at 200, 300 and 400 °C. All are for the bare face, and count from reactants that lie apart, so crowding changes them. A rate is the constant times each reactant's coverage, and a landing's is for one site at its dose's pressure. The bonds and the prefactor are rev-vdW-DF2's, and the prefactor goes with the electronic barrier at 300 °C. The lists of fastest steps rank only scissions, chosen transfers and desorption, and not additions or most other reverse steps, which may be faster.", "cycle": {"simulation": "rev-vdW-DF2's at 275 °C", "outcome": "self-limited growth; a dose converts or removes nearly all of the main solid within reach, so the amounts may depend on that assumed depth", "its last cycle's balance for each Ni atom, to two figures, without traces but with side reactions, which an endless supply of gas can make huge": "Ni(CH2CHCH2)Cp(g) + 32 SiHCl3(g) → 0.49 Ni2Si(s) + 15 SiCl4(g) + 0.96 CpH(g) + 0.98 CH3CHCH2(g) + 17 SiCl2(g) + 13 H2(g) + 4.3 HCl(g)", "route": "One closed route along that cycle's net flows, for one unit of Ni2Si. Others run beside it, so its net reaction needn't be the balance. On balance this route takes up no H2.", "net": {"reaction": "2 Ni(CH2CHCH2)Cp(g) + 4 SiHCl3(g) → Ni2Si(s) + 3 SiCl4(g) + 2 CpH(g) + 2 CH3CHCH2(g)", "electronic energy, and free energy at 200, 300 and 400 °C with each gas at 1 bar, in eV": {"rev-vdW-DF2": [-3.57, -3.95, -4.08, -4.19], "r²SCAN+rVV10": [-3.56, -3.94, -4.07, -4.19], "optB88-vdW": [-3.43, -3.8, -3.93, -4.05], "RPBE": [-3.43, -3.81, -3.93, -4.05]}, "agreement": "The functionals agree on the sign at 300 °C, where they differ by up to 0.15 eV, or 4% of its mean size.", "by_other_methods": {"about": "Enthalpy at 298 K, partly from measurement. The gases and the solid's free atoms are in each method, in Gaussians, with rev-vdW-DF2's vibrations. The atoms condense by their elements' measured enthalpies of sublimation (CRC Handbook, 2000), and a compound forms from its elements in rev-vdW-DF2. It has no spin–orbit coupling, whose lowering of a heavy atom would put deposition further downhill. No rate or simulation uses it. Against the tabulated enthalpies of 12 reductions of gaseous halides and oxides by H₂, the mean absolute error was 0.46 eV (20% of the mean size) in ωB97M-V, 0.55 (23%) in ωB97M(2) and 0.35 (15%) in CCSD(T). So ωB97M-V missed our pass mark (0.5 eV and 15%). On the 26 reactions by which the slabs' methods were checked, the mean absolute error was 0.72 eV (21% of the mean size) in ωB97M-V, 0.85 (25%) in ωB97M(2) and 0.32 (9.4%) in CCSD(T). On the 3 that burn ligands, the mean absolute error was 1.68 eV (2.7% of the mean size) in ωB97M-V, 1.68 (2.7%) in ωB97M(2) and 0.32 (2.1%) in CCSD(T) (on the 1 that gave a value). No scored case had Rh or Ir. The double hybrid ωB97M(2) can break down on Ni and Co complexes: it gives 4.0 eV for Ni(CO)4 → Ni + 4 CO, over twice CCSD(T)'s 1.9. No scored case had Co.", "enthalpy_at_25_°C_eV": {"CCSD(T)": -2.73, "ωB97M-V": -4.79, "ωB97M(2)": -0.81}}}, "doses": [{"dose": "Ni(CH2CHCH2)Cp", "sum": "2 Ni(CH2CHCH2)Cp(g) → 2 Ni* + 2 CpH(g) + 2 CHCHC* + 2 H2(g)", "steps": [{"step": "Ni(CH2CHCH2)Cp(g) → Ni(CH2CHCH2)(Cp)*", "times": "2", "rev-vdW-DF2": [-3.25, 0.0, 3.8, 3.8, 3.7], "r²SCAN+rVV10": [-3.56, 0.0, 3.8, 3.8, 3.7], "optB88-vdW": [-3.1, 0.0, 3.8, 3.8, 3.7], "RPBE": [-1.29, 0.0, 3.8, 3.8, 3.7]}, {"step": "Ni(CH2CHCH2)(Cp)* → Ni(CH2CHCH)(Cp)* + H*", "times": "2", "rev-vdW-DF2": [0.17, 0.45, 9.5, 10.0, 10.4], "r²SCAN+rVV10": [0.12, 0.44, 9.6, 10.1, 10.5], "optB88-vdW": [0.26, 0.53, 8.6, 9.3, 9.8], "RPBE": [0.23, 0.53, 8.6, 9.3, 9.8], "bonds_at_the_saddle": "C–H 1.66 Å", "log10_prefactor": 14.0}, {"step": "Ni(CH2CHCH)(Cp)* → Ni(Cp)* + CH2CHCH*", "times": "2", "rev-vdW-DF2": [0.05, 0.38, 9.3, 10.0, 10.5], "r²SCAN+rVV10": [0.09, 0.4, 9.1, 9.9, 10.4], "optB88-vdW": [-0.05, 0.37, 9.4, 10.1, 10.6], "RPBE": [-0.13, 0.35, 9.7, 10.3, 10.8], "bonds_at_the_saddle": "Ni–C 2.66 Å", "log10_prefactor": 13.4}, {"step": "CH2CHCH* → CHCHCH* + H*", "times": "2", "rev-vdW-DF2": [0.05, 0.55, 8.5, 9.3, 9.8], "r²SCAN+rVV10": [-0.02, 0.56, 8.3, 9.1, 9.7], "optB88-vdW": [0.14, 0.6, 7.9, 8.8, 9.5], "RPBE": [0.14, 0.66, 7.2, 8.3, 9.0], "bonds_at_the_saddle": "C–H 1.71 Å", "log10_prefactor": 14.1}, {"step": "CHCHCH* → CHCHC* + H*", "times": "2", "rev-vdW-DF2": [0.21, 0.65, 7.5, 8.5, 9.3], "r²SCAN+rVV10": [0.17, 0.62, 7.8, 8.8, 9.4], "optB88-vdW": [0.32, 0.76, 6.3, 7.5, 8.4], "RPBE": [0.3, 0.79, 6.0, 7.2, 8.2], "bonds_at_the_saddle": "C–H 1.74 Å", "log10_prefactor": 14.2}, {"step": "Ni(Cp)* + H* → Ni* + CpH*", "times": "2", "note": "Its top is the highest of several saddles.", "rev-vdW-DF2": [-0.03, 0.63, 6.0, 7.1, 8.0], "r²SCAN+rVV10": [0.05, 0.62, 6.1, 7.2, 8.0], "optB88-vdW": [-0.11, 0.69, 5.4, 6.7, 7.5], "RPBE": [-0.15, 0.68, 5.5, 6.7, 7.6], "bonds_at_the_saddle": "Ni–C 2.01 Å, C–H 1.47 Å", "log10_prefactor": 12.7}, {"step": "CpH* → CpH(g)", "times": "2", "rev-vdW-DF2": [2.15, 2.15, -4.3, -0.4, 2.2], "r²SCAN+rVV10": [2.41, 2.41, -7.1, -2.7, 0.3], "optB88-vdW": [2.06, 2.06, -3.3, 0.3, 2.9], "RPBE": [0.99, 0.99, 8.1, 9.8, 10.9], "log10_prefactor": 18.5}, {"step": "2 H* → H2*", "times": "2", "rev-vdW-DF2": [-0.04, 0.4, 9.3, 10.1, 10.7], "r²SCAN+rVV10": [-0.05, 0.37, 9.7, 10.4, 10.9], "optB88-vdW": [-0.09, 0.4, 9.4, 10.2, 10.7], "RPBE": [-0.01, 0.47, 8.7, 9.6, 10.2], "bonds_at_the_saddle": "H–H 1.59 Å", "log10_prefactor": 13.7}, {"step": "H2* → H2(g)", "times": "2", "rev-vdW-DF2": [0.58, 0.58, 9.0, 9.9, 10.6], "r²SCAN+rVV10": [0.73, 0.73, 7.4, 8.6, 9.5], "optB88-vdW": [0.52, 0.52, 9.7, 10.5, 11.1], "RPBE": [0.37, 0.37, 11.2, 11.7, 12.1], "log10_prefactor": 15.0}]}, {"dose": "SiHCl3", "sum": "2 Ni* + 4 SiHCl3(g) → Ni2Si(s) + 3 SiCl4(g) + 2 H2(g)", "steps": [{"step": "SiHCl3(g) → SiHCl3*", "times": "4", "rev-vdW-DF2": [-1.57, 0.0, 4.8, 4.8, 4.8], "r²SCAN+rVV10": [-1.81, 0.0, 4.8, 4.8, 4.8], "optB88-vdW": [-1.52, 0.0, 4.8, 4.8, 4.8], "RPBE": [-0.62, 0.0, 4.8, 4.8, 4.8]}, {"step": "SiHCl3* → SiCl3* + H*, with no saddle by assumption", "times": "4", "note": "Many starts of SiHCl3* fell apart as they relaxed on the learned potential PET-MAD, so the simulation lets it split and rejoin with no saddle, beside any path that has one. DFT didn't test that.", "reaction_energy_eV": {"rev-vdW-DF2": -0.25, "r²SCAN+rVV10": -0.22, "optB88-vdW": -0.24, "RPBE": -0.23}}, {"step": "SiCl3* → SiCl2* + Cl*", "rev-vdW-DF2": [-0.22, 0.22, 10.3, 10.7, 10.9], "r²SCAN+rVV10": [-0.31, 0.11, 11.4, 11.6, 11.7], "optB88-vdW": [-0.08, 0.37, 8.7, 9.3, 9.8], "RPBE": [-0.03, 0.39, 8.4, 9.1, 9.6], "bonds_at_the_saddle": "Si–Cl 2.92 Å", "log10_prefactor": 12.6}, {"step": "SiCl2* → SiCl* + Cl*", "rev-vdW-DF2": [-0.13, 0.1, 11.6, 11.8, 11.9], "r²SCAN+rVV10": [-0.01, 0.17, 10.9, 11.2, 11.4], "optB88-vdW": [-0.16, 0.09, 11.8, 11.9, 12.0], "RPBE": [-0.35, 0.09, 11.7, 11.9, 12.0], "bonds_at_the_saddle": "Si–Cl 2.75 Å", "log10_prefactor": 12.7}, {"step": "2 H* → H2*", "times": "2", "values": "as above"}, {"step": "H2* → H2(g)", "times": "2", "values": "as above"}, {"step": "Ni* → Ni(s)", "times": "2", "reaction_energy_eV": {"rev-vdW-DF2": -0.06, "r²SCAN+rVV10": -0.2, "optB88-vdW": -0.02, "RPBE": 0.08}}, {"step": "SiCl3* + Cl* → SiCl4*", "times": "3", "rev-vdW-DF2": [1.15, 1.55, -4.1, -1.2, 0.8], "r²SCAN+rVV10": [1.18, 1.62, -4.9, -1.9, 0.2], "optB88-vdW": [1.1, 1.54, -4.0, -1.1, 0.9], "RPBE": [1.02, 1.52, -3.9, -1.0, 1.0], "bonds_at_the_saddle": "Si–Cl 2.08 Å", "log10_prefactor": 12.4}, {"step": "SiCl4* → SiCl4(g)", "times": "3", "rev-vdW-DF2": [0.95, 0.95, 6.8, 8.4, 9.4], "r²SCAN+rVV10": [1.14, 1.14, 4.7, 6.6, 8.0], "optB88-vdW": [0.99, 0.99, 6.4, 8.0, 9.1], "RPBE": [-0.09, 0.0, 13.0, 13.1, 13.1], "log10_prefactor": 16.7}, {"step": "cyclo[CH(SiCl)CHCHCHCH]* → cyclo[CH(Si)CHCHCHCH]* + Cl*", "note": "Its lowest proposed path had no saddle. Any further barrier is the height of a pose on that path over the lowest one.", "rev-vdW-DF2": [-0.34, 0.0, 12.2, 12.2, 12.2], "r²SCAN+rVV10": [-0.45, 0.0, 12.2, 12.2, 12.2], "optB88-vdW": [-0.29, 0.0, 12.1, 12.2, 12.2], "RPBE": [-0.27, 0.0, 12.1, 12.1, 12.1], "log10_prefactor": 12.2}, {"step": "cyclo[CH(Si)CHCHCHCH]* → (Cp)* + Si*", "rev-vdW-DF2": [0.32, 0.67, 6.6, 7.9, 8.7], "r²SCAN+rVV10": [0.57, 0.78, 5.4, 6.9, 7.9], "optB88-vdW": [0.26, 0.63, 7.0, 8.2, 9.0], "RPBE": [0.25, 0.62, 7.1, 8.3, 9.1], "bonds_at_the_saddle": "Si–C 2.94 Å", "log10_prefactor": 13.7}, {"step": "(Cp)* + SiCl* → cyclo[CH(SiCl)CHCHCHCH]*", "rev-vdW-DF2": [-0.19, 0.46, 6.7, 7.6, 8.3], "r²SCAN+rVV10": [-0.38, 0.29, 8.5, 9.1, 9.5], "optB88-vdW": [-0.14, 0.43, 7.0, 7.8, 8.4], "RPBE": [0.05, 0.66, 4.5, 5.8, 6.7], "bonds_at_the_saddle": "Si–C 2.82 Å", "log10_prefactor": 11.6}, {"step": "1/2 Ni(s) + Si* → 1/2 NiSi2(s)", "times": "4", "reaction_energy_eV": {"rev-vdW-DF2": -0.05, "r²SCAN+rVV10": -0.16, "optB88-vdW": -0.03, "RPBE": 0.04}}, {"step": "2/3 NiSi2(s) → 1/3 Ni2Si(s) + Si*", "times": "3", "reaction_energy_eV": {"rev-vdW-DF2": -0.32, "r²SCAN+rVV10": -0.2, "optB88-vdW": -0.32, "RPBE": -0.39}}]}, {"dose": "H2", "sum": "2 CHCHC* + 4 H2(g) → 2 CH3CHCH2(g)", "steps": [{"step": "H2(g) → H2*", "times": "4", "rev-vdW-DF2": [-0.58, 0.0, 5.8, 5.7, 5.7], "r²SCAN+rVV10": [-0.73, 0.0, 5.8, 5.7, 5.7], "optB88-vdW": [-0.52, 0.0, 5.8, 5.7, 5.7], "RPBE": [-0.37, 0.0, 5.8, 5.7, 5.7]}, {"step": "H2* → 2 H*", "times": "4", "rev-vdW-DF2": [0.04, 0.44, 9.3, 10.0, 10.5], "r²SCAN+rVV10": [0.05, 0.41, 9.6, 10.2, 10.7], "optB88-vdW": [0.09, 0.48, 8.9, 9.6, 10.2], "RPBE": [0.01, 0.48, 8.9, 9.7, 10.2], "bonds_at_the_saddle": "H–H 1.59 Å", "log10_prefactor": 13.9}, {"step": "CHCHC* + H* → CHCHCH*", "times": "2", "rev-vdW-DF2": [-0.21, 0.43, 8.6, 9.4, 10.0], "r²SCAN+rVV10": [-0.17, 0.46, 8.3, 9.2, 9.8], "optB88-vdW": [-0.32, 0.44, 8.4, 9.3, 9.9], "RPBE": [-0.3, 0.49, 7.9, 8.9, 9.5], "bonds_at_the_saddle": "C–H 1.74 Å", "log10_prefactor": 13.2}, {"step": "CHCHCH* + H* → CH2CHCH*", "times": "2", "rev-vdW-DF2": [-0.05, 0.5, 7.6, 8.6, 9.3], "r²SCAN+rVV10": [0.02, 0.58, 6.8, 7.9, 8.7], "optB88-vdW": [-0.14, 0.45, 8.1, 9.0, 9.6], "RPBE": [-0.14, 0.52, 7.4, 8.4, 9.1], "bonds_at_the_saddle": "C–H 1.71 Å", "log10_prefactor": 13.0}, {"step": "CH2CHCH* + H* → CH2CHCH2*", "times": "2", "rev-vdW-DF2": [-0.63, 0.29, 10.4, 11.0, 11.3], "r²SCAN+rVV10": [-0.54, 0.37, 9.5, 10.2, 10.7], "optB88-vdW": [-0.7, 0.28, 10.5, 11.0, 11.3], "RPBE": [-0.73, 0.37, 9.6, 10.3, 10.7], "bonds_at_the_saddle": "C–H 1.99 Å", "log10_prefactor": 13.5}, {"step": "CH2CHCH2* + H* → CH3CHCH2*", "times": "2", "rev-vdW-DF2": [-0.22, 0.45, 8.0, 8.8, 9.4], "r²SCAN+rVV10": [-0.21, 0.44, 8.2, 9.0, 9.6], "optB88-vdW": [-0.3, 0.48, 7.7, 8.6, 9.2], "RPBE": [-0.34, 0.48, 7.7, 8.6, 9.2], "bonds_at_the_saddle": "C–H 1.58 Å", "log10_prefactor": 12.8}, {"step": "CH3CHCH2* → CH3CHCH2(g)", "times": "2", "rev-vdW-DF2": [1.38, 1.38, 3.0, 5.4, 7.0], "r²SCAN+rVV10": [1.55, 1.55, 1.2, 3.9, 5.8], "optB88-vdW": [1.37, 1.37, 3.1, 5.5, 7.1], "RPBE": [0.62, 0.62, 11.1, 12.1, 12.7], "log10_prefactor": 17.5}]}]}, "competing_reactions": {"fastest_steps_of_each_reactant_and_ligand": {"Ni(CH2CHCH2)(Cp)*": [{"step": "Ni(CH2CHCH2)(Cp)* → Ni(CH2CHCH2)* + (Cp)*", "rev-vdW-DF2": [-0.08, 0.27, 10.8, 11.3, 11.7], "r²SCAN+rVV10": [-0.08, 0.26, 11.0, 11.4, 11.7], "optB88-vdW": [-0.08, 0.28, 10.7, 11.2, 11.6], "RPBE": [-0.21, 0.19, 11.7, 12.1, 12.3], "bonds_at_the_saddle": "Ni–C 3.15 Å", "log10_prefactor": 13.7}, {"step": "Ni(CH2CHCH2)(Cp)* → Ni(Cp)* + CH2CHCH2*", "rev-vdW-DF2": [-0.4, 0.18, 11.0, 11.3, 11.6], "r²SCAN+rVV10": [-0.34, 0.22, 10.6, 11.0, 11.3], "optB88-vdW": [-0.49, 0.14, 11.4, 11.7, 11.9], "RPBE": [-0.64, 0.14, 11.4, 11.6, 11.9], "bonds_at_the_saddle": "Ni–C 2.07 Å", "log10_prefactor": 12.9}, {"step": "Ni(CH2CHCH2)(Cp)* → Ni(CH2CHCH)(Cp)* + H*", "values": "as above"}, {"step": "Ni(CH2CHCH2)(Cp)* → Ni(CH2CHCH2)Cp(g)", "rev-vdW-DF2": [3.25, 3.25, -15.7, -9.7, -5.5], "r²SCAN+rVV10": [3.56, 3.56, -19.0, -12.4, -7.8], "optB88-vdW": [3.1, 3.1, -14.1, -8.4, -4.4], "RPBE": [1.29, 1.29, 5.2, 7.6, 9.2], "log10_prefactor": 18.9}], "SiHCl3*": [{"step": "SiHCl3* → SiCl3* + H*", "rev-vdW-DF2": [-0.25, 0.04, 12.9, 13.0, 13.0], "r²SCAN+rVV10": [-0.22, 0.06, 12.7, 12.8, 12.9], "optB88-vdW": [-0.24, 0.03, 13.0, 13.0, 13.0], "RPBE": [-0.23, 0.06, 12.6, 12.7, 12.8], "bonds_at_the_saddle": "Si–H 2.23 Å", "log10_prefactor": 13.3}, {"step": "SiHCl3* → SiHCl2* + Cl*", "rev-vdW-DF2": [-0.68, 0.26, 9.6, 10.1, 10.4], "r²SCAN+rVV10": [-0.83, 0.28, 9.4, 9.9, 10.3], "optB88-vdW": [-0.53, 0.28, 9.4, 9.9, 10.3], "RPBE": [-0.44, 0.3, 9.2, 9.7, 10.1], "bonds_at_the_saddle": "Si–Cl 2.37 Å", "log10_prefactor": 12.4}, {"step": "SiHCl3* → SiHCl3(g)", "rev-vdW-DF2": [1.57, 1.57, 0.3, 3.1, 5.0], "r²SCAN+rVV10": [1.81, 1.81, -2.3, 1.0, 3.2], "optB88-vdW": [1.52, 1.52, 0.9, 3.6, 5.4], "RPBE": [0.62, 0.62, 10.4, 11.4, 12.1], "log10_prefactor": 16.9}], "H2*": [{"step": "H2* → 2 H*", "values": "as above"}, {"step": "H2* → H2(g)", "values": "as above"}], "CH2CHCH2*": [{"step": "CH2CHCH2* → CH2CHCH* + H*", "rev-vdW-DF2": [0.63, 0.92, 4.5, 5.9, 7.0], "r²SCAN+rVV10": [0.54, 0.92, 4.5, 5.9, 7.0], "optB88-vdW": [0.7, 0.98, 3.8, 5.3, 6.5], "RPBE": [0.73, 1.1, 2.5, 4.3, 5.6], "bonds_at_the_saddle": "C–H 1.99 Å", "log10_prefactor": 14.0}, {"step": "CH2CHCH2* → CH2CCH2* + H*", "rev-vdW-DF2": [0.74, 1.2, 1.6, 3.5, 4.9], "r²SCAN+rVV10": [0.72, 1.16, 2.0, 3.9, 5.2], "optB88-vdW": [0.85, 1.36, -0.1, 2.1, 3.7], "RPBE": [0.84, 1.43, -0.9, 1.5, 3.1], "bonds_at_the_saddle": "C–H 1.89 Å", "log10_prefactor": 14.1}, {"step": "CH2CHCH2* → CH2CH* + CH2*", "rev-vdW-DF2": [0.84, 1.21, 0.1, 2.2, 3.8], "r²SCAN+rVV10": [0.72, 1.18, 0.4, 2.5, 4.0], "optB88-vdW": [0.83, 1.28, -0.6, 1.6, 3.3], "RPBE": [0.9, 1.32, -1.1, 1.3, 2.9], "bonds_at_the_saddle": "C–C 2.10 Å", "log10_prefactor": 12.9}], "(Cp)*": [{"step": "(Cp)* → cyclo[CCHCHCHCH]* + H*", "rev-vdW-DF2": [0.65, 1.02, 2.5, 4.3, 5.6], "r²SCAN+rVV10": [0.5, 0.87, 4.2, 5.7, 6.7], "optB88-vdW": [0.74, 1.11, 1.6, 3.5, 4.9], "RPBE": [0.62, 1.07, 2.0, 3.9, 5.2], "bonds_at_the_saddle": "C–H 1.82 Å", "log10_prefactor": 13.3}, {"step": "(Cp)* → CHCHCHCHCH*", "rev-vdW-DF2": [0.86, 1.07, 1.0, 2.9, 4.3], "r²SCAN+rVV10": [0.86, 1.11, 0.6, 2.6, 4.0], "optB88-vdW": [0.87, 1.1, 0.7, 2.7, 4.1], "RPBE": [0.92, 1.13, 0.4, 2.4, 3.9], "bonds_at_the_saddle": "C–C 2.09 Å", "log10_prefactor": 12.4}]}, "the_precursor_alone": {"about": "One dose and purge of the precursor on the clean face at 400 °C, in rev-vdW-DF2's simulation.", "gases_given_off_less_taken_up_per_nm2": {"H2(g)": 5.1, "Ni(CH2CHCH2)Cp(g)": -2.6, "CpH(g)": 0.13, "CH3CHCH2(g)": 0.086}, "left_on_each_nm2": {"CHCHC*": 2.2, "cyclo[CCCHCHCH]*": 1.6, "Ni*": 1.5, "cyclo[CH(Si)CHCHCHCH]*": 0.99}, "one_of_its_routes": "Ni(CH2CHCH2)Cp(g) → Ni* + cyclo[CCCHCHCH]* + CHCHC* + 5/2 H2(g)", "steps": [{"step": "Ni(CH2CHCH2)Cp(g) → Ni(CH2CHCH2)(Cp)*", "values": "as above"}, {"step": "Ni(CH2CHCH2)(Cp)* → Ni(CH2CHCH)(Cp)* + H*", "values": "as above"}, {"step": "Ni(CH2CHCH)(Cp)* → Ni(Cp)* + CH2CHCH*", "values": "as above"}, {"step": "Ni(Cp)* → Ni(cyclo[CCHCHCHCH])* + H*", "rev-vdW-DF2": [0.58, 0.79, 6.1, 7.2, 8.1], "r²SCAN+rVV10": [0.54, 0.74, 6.5, 7.6, 8.4], "optB88-vdW": [0.72, 0.96, 4.2, 5.8, 6.8], "RPBE": [0.68, 0.96, 4.2, 5.7, 6.8], "bonds_at_the_saddle": "C–H 1.91 Å", "log10_prefactor": 14.2}, {"step": "Ni(cyclo[CCHCHCHCH])* → Ni* + cyclo[CCHCHCHCH]*", "rev-vdW-DF2": [0.41, 0.71, 4.7, 6.1, 7.0], "r²SCAN+rVV10": [0.43, 0.78, 4.0, 5.4, 6.5], "optB88-vdW": [0.34, 0.64, 5.4, 6.7, 7.5], "RPBE": [0.25, 0.64, 5.5, 6.7, 7.6], "bonds_at_the_saddle": "Ni–C 3.31 Å", "log10_prefactor": 12.3}, {"step": "cyclo[CCHCHCHCH]* → cyclo[CCCHCHCH]* + H*", "rev-vdW-DF2": [0.2, 0.76, 6.9, 8.1, 8.9], "r²SCAN+rVV10": [0.19, 0.83, 6.1, 7.4, 8.3], "optB88-vdW": [0.21, 0.79, 6.6, 7.8, 8.7], "RPBE": [0.29, 0.81, 6.4, 7.7, 8.5], "bonds_at_the_saddle": "C–H 1.85 Å", "log10_prefactor": 14.8}, {"step": "CH2CHCH* → CHCHCH* + H*", "values": "as above"}, {"step": "CHCHCH* → CHCHC* + H*", "values": "as above"}, {"step": "2 H* → H2*", "times": "5/2", "values": "as above"}, {"step": "H2* → H2(g)", "times": "5/2", "values": "as above"}]}, "by_thermodynamics": {"about": "Each reactant's most favourable overall reaction by itself or with the film, whatever its rate, among the calculated solids and this network's gases, by rev-vdW-DF2's free energy at 300 °C.", "Ni(CH2CHCH2)Cp": {"reaction": "12/7 Ni2Si(s) + Ni(CH2CHCH2)Cp(g) → 1/7 Ni31Si12(s) + 11/2 C(s) + 5/2 CH4(g)", "electronic energy, and free energy at 200, 300 and 400 °C with each gas at 1 bar, in eV": {"rev-vdW-DF2": [-4.57, -5.32, -5.46, -5.59], "r²SCAN+rVV10": [-4.67, -5.41, -5.55, -5.68], "optB88-vdW": [-4.69, -5.43, -5.57, -5.7], "RPBE": [-3.77, -4.51, -4.65, -4.78]}, "agreement": "The functionals agree on the sign at 300 °C, where they differ by up to 0.92 eV, or 17% of its mean size."}, "SiHCl3": {"reaction": "1/4 Ni2Si(s) + SiHCl3(g) → 1/2 NiSi(s) + 3/4 SiCl4(g) + 1/2 H2(g)", "electronic energy, and free energy at 200, 300 and 400 °C with each gas at 1 bar, in eV": {"rev-vdW-DF2": [-0.1, -0.16, -0.17, -0.18], "r²SCAN+rVV10": [-0.08, -0.15, -0.16, -0.17], "optB88-vdW": [-0.07, -0.13, -0.14, -0.15], "RPBE": [0.0, -0.07, -0.07, -0.08]}, "agreement": "The functionals agree on the sign at 300 °C, where they differ by up to 0.10 eV, or 74% of its mean size."}, "H2": "none"}, "decomposition_in_the_gas": {"method": "Single points in Gaussian bases in our DFT code, on PBE0-D3(BJ) structures, for the single steps that a search with the learned potential OrbMol-v2 found likeliest. Saddles have transition-state theory's rates, and bonds that break without one a ceiling, from rejoining at every collision. The rates are for 10 Pa of the vapour in 100 Pa of N2, and are forward ones alone, so less is lost where the products rejoin. Surfaces, chains and routes of several steps aren't counted, and can be far faster. Against 5 measured rates of silanes' and aluminium alkyls' eliminations at high pressure, the rates were off by a mean factor of 18.1 in ωB97M-V, 19.8 in PBE0-D3(BJ) and 86.0 in r²SCAN-D4. As free-energy barriers, in ωB97M-V, 8 differences between them of over 0.2 eV (0.68 on average) were 29% off, and 100% had the right sign. So ωB97M-V missed our pass mark (tenfold, with differences under 50% off and 85% right in sign). No transition metal's rate was checked, nor the slowing at low pressure. These rates aren't in the simulation.", "Ni(CH2CHCH2)Cp": {"fastest_at_400_°C": "Ni(CH2CHCH2)Cp → NiHCp + CH2CCH2", "doubts": ["Some of these results are doubtful; see the notes after them."], "log10 of a ceiling on the calculated channels' forward rate per second at 200, 300 and 400 °C": {"ωB97M-V": [-7.3, -2.6, 0.7], "PBE0-D3(BJ)": [-8.6, -3.6, -0.2], "r²SCAN-D4": [-12.4, -6.8, -2.9], "ωB97M(2)": [-23.1, -15.6, -10.4], "CCSD(T)": [-15.0, -8.9, -4.7]}, "notes_on_the_results": {"doubts": ["The fastest channel, Ni(CH2CHCH2)Cp → NiHCp + CH2CCH2, needs a change of spin, so its real rate may be lower by many powers of ten.", "ωB97M-V's energy of Ni(CH2CHCH2)Cp → NiHCp + CH2CCH2 is 70 kJ/mol below CCSD(T)'s 337 (both electronic), so the main value is unsure.", "The energy of Ni(CH2CHCH2)Cp → NiHCp + CH2CCH2 by ωB97M(2) lies 97 kJ/mol outside the other functionals' 267 to 313 (all electronic). Either side may be wrong."]}}, "SiHCl3": {"fastest_at_400_°C": "SiHCl3 → SiCl2 + HCl", "log10 of the calculated channels' forward rate per second at 200, 300 and 400 °C": {"ωB97M-V": [-18.0, -12.5, -8.6], "PBE0-D3(BJ)": [-16.2, -11.0, -7.4], "r²SCAN-D4": [-15.6, -10.5, -7.0], "ωB97M(2)": [-18.8, -13.1, -9.2], "CCSD(T)": [-18.4, -12.8, -8.9]}}, "H2": {"fastest_at_400_°C": "H2 → 2 H", "log10 of a ceiling on the calculated channels' forward rate per second at 200, 300 and 400 °C": {"ωB97M-V": [-39.8, -31.6, -25.8], "PBE0-D3(BJ)": [-38.0, -30.1, -24.5], "r²SCAN-D4": [-39.4, -31.3, -25.6], "ωB97M(2)": [-39.8, -31.6, -25.8], "CCSD(T)": [-40.2, -31.9, -26.1]}}}}, "simulated_growth": {"about": "Simulated every 25 °C. Growth is the metal's atoms a nm² in the last cycle, and counts from 0.15. It's unlimited, as in chemical vapour deposition, if it's over 30 or if a dose of the precursor by itself still deposits over a quarter as much after 200 to 1,900 s of it, on the shared steps, which lack any traps or routes that this cycle's add. That deposit may then still be changing, by tenfold or more. What one reactant deposits otherwise is named at about that share, and etching is a net loss of the metal. Such rates assume an endless supply of gas. Self-limited growth needn't be saturated, since the cycle may clear the residues that stop a reactant by itself. A window is where growth is self-limited, the metal's share of the deposit is within 9 at.% of the film's, the precursor doesn't go on depositing with its residues, and no foreign solid is named. One is named only if it's favoured at the end of every dose (in unlimited growth, of the precursor's), among the elements and the incomplete set of compounds, nearly all binary, that were calculated. The face also has to hold over one atom a nm² of each of its foreign elements, even if only in whole ligands, so a solid may be favoured within a window too. Of several, the one that gains most for each of its atoms is named, though another may be more stable. Where the cycles swing, and no solid passes that test in all of them, one that passes it in over half of them is named. All four functionals put every checked deposition from a halide, a carbonyl or RuO4 too far uphill, by about half of its enthalpy's mean size, so a lack of growth, or etching, may be false even where they agree.", "doubt": "Any metal from the precursor by itself grows at this compound face's rates, though it would soon cover the face, so such growth may be false. As the precursor lands, a ligand already lets go of much of its hold on the metal, so its binding includes that, and its first barriers aren't those of the whole molecule. Whether a search finds such a form is partly chance, and can make similar precursors' binding differ by over 2 eV. The precursor's carbon has no sink in the model's main runs, so any that stays shuts the face, and limits the growth by assumption. A lack of deposition by the precursor alone, or a window's upper end, is therefore no sign that it's stable. In the other limit, if its carbon can also become graphite with no barrier, which may be too easy, the precursor alone first goes on depositing at 475 °C in rev-vdW-DF2. Only bare C atoms and chains become graphite, so any other fragments can jam the face, and delay that by over 100 K. At 200 °C in r²SCAN+rVV10 the cycles don't settle, but swing, and their mean is given. Such swings need the model's uniform layer, and may not be real. Up to 400 °C the film is etched as NiCl2 in only some functionals (325 to 400 °C in RPBE), so that may be their error. At 325 °C that gas's vapour pressure is about 1e-2 Pa in rev-vdW-DF2, 1e-7 Pa in r²SCAN+rVV10, 1e-3 Pa in optB88-vdW and 1e8 Pa in RPBE. In rev-vdW-DF2 at 175 to 400 °C a dose converts or removes nearly all of the main solid in the one layer within reach, so with a deeper reach it might go on.", "rev-vdW-DF2": {"outcomes": {"50 to 100 °C": "self-limited growth, off the film's composition", "125 to 150 °C": "self-limited growth", "175 to 650 °C": "self-limited growth; a dose converts or removes nearly all of the main solid within reach, so the amounts may depend on that assumed depth"}, "°C": [100, 150, 200, 250, 300, 350, 400], "Ni in a cycle": [1.0, 1.8, 1.7, 2.1, 2.8, 3.2, 3.4], "Si in a cycle": [0.33, 0.89, 0.87, 1.1, 1.4, 1.6, 1.7], "Ni from the precursor alone, with no sink for its carbon": [0.011, 0, 0, 0, 0, 0, 0], "Ni from the precursor alone, if its residues can form solids, and its carbon graphite, with no barrier": [0.011, 0, 0, 0, 0, 0, 0.0099], "still_changing_in_the_last_cycle": "100 °C", "C left in broken ligands by its first dose": [12, 15, 18, 19, 19, 20, 20]}, "r²SCAN+rVV10": {"outcomes": {"50 to 100 °C": "self-limited growth, off the film's composition", "125 to 200 °C": "self-limited growth", "225 to 400 °C": "self-limited growth; a dose converts or removes nearly all of the main solid within reach, so the amounts may depend on that assumed depth", "425 to 650 °C": "self-limited growth"}, "°C": [100, 150, 200, 250, 300, 350, 400], "Ni in a cycle": [1.4, 4.9, 3.6, 2.7, 2.5, 3.2, 3.4], "Si in a cycle": [0.091, 2.4, 1.8, 1.4, 1.3, 1.6, 1.7], "Ni from the precursor alone, with no sink for its carbon": [0.0058, 0, 0, 0, 0, 0, 0], "Ni from the precursor alone, if its residues can form solids, and its carbon graphite, with no barrier": [0.0058, 0, 0, 0, 0, 0, 0.011], "where_the_layer_swings_from_cycle_to_cycle_so_that_the_last_ones'_mean_is_given": "175 to 200 °C", "C left in broken ligands by its first dose": [13, 14, 15, 17, 18, 19, 19]}, "optB88-vdW": {"outcomes": {"50 to 100 °C": "self-limited growth, off the film's composition", "125 °C": "self-limited growth; a dose converts or removes nearly all of the main solid within reach, so the amounts may depend on that assumed depth", "150 °C": "self-limited growth", "175 to 625 °C": "self-limited growth; a dose converts or removes nearly all of the main solid within reach, so the amounts may depend on that assumed depth", "650 °C": "self-limited growth"}, "°C": [100, 150, 200, 250, 300, 350, 400], "Ni in a cycle": [0.8, 1.4, 1.9, 2.5, 3.2, 3.1, 3.0], "Si in a cycle": [0.03, 0.71, 0.96, 1.3, 1.6, 1.5, 1.5], "Ni from the precursor alone, with no sink for its carbon": [0.014, 0, 0, 0, 0, 0, 0], "Ni from the precursor alone, if its residues can form solids, and its carbon graphite, with no barrier": [0.014, 0, 0, 0, 0, 0, 0.021], "C left in broken ligands by its first dose": [11, 15, 19, 21, 21, 21, 21]}, "RPBE": {"outcomes": {"50 to 75 °C": "self-limited growth, off the film's composition", "100 to 250 °C": "self-limited growth; a dose converts or removes nearly all of the main solid within reach, so the amounts may depend on that assumed depth", "275 to 300 °C": "self-limited growth", "325 to 650 °C": "etching; a dose converts or removes nearly all of the main solid within reach, so the amounts may depend on that assumed depth"}, "°C": [100, 150, 200, 250, 300, 350, 400], "Ni in a cycle": [1.8, 2.5, 2.3, 2.4, 1.2, -10, -10], "Si in a cycle": [0.77, 1.1, 1.1, 0.96, 0.45, -5.0, -5.0], "Ni from the precursor alone, with no sink for its carbon": [0.029, 0, 0, 0, 0, 0, 0], "Ni from the precursor alone, if its residues can form solids, and its carbon graphite, with no barrier": [0.029, 0, 0, 0, 0, 0, 0.0054], "C left in broken ligands by its first dose": [5.8, 9.4, 12, 11, 10, 10, 10]}, "rev-vdW-DF2, if every adsorbate crowds every other": {"50 to 75 °C": "no growth of Ni2Si", "100 to 250 °C": "self-limited growth", "275 °C": "self-limited growth; a dose converts or removes nearly all of the main solid within reach, so the amounts may depend on that assumed depth", "300 to 375 °C": "self-limited growth, off the film's composition", "400 to 550 °C": "self-limited growth", "575 to 600 °C": "unlimited growth, with solid C favoured; the precursor by itself deposits more if its residues can form Ni3C (which is unstable to its elements at 300 °C, and so stands for an impure film)", "625 °C": "unlimited growth, with solid C favoured; a dose converts or removes nearly all of the main solid within reach, so the amounts may depend on that assumed depth", "650 °C": "unlimited growth, with solid C favoured"}, "rev-vdW-DF2, if a metal atom can join or leave the film with one halogen, as at a kink": {"50 to 100 °C": "self-limited growth, off the film's composition", "125 to 150 °C": "self-limited growth", "175 to 650 °C": "self-limited growth; a dose converts or removes nearly all of the main solid within reach, so the amounts may depend on that assumed depth"}}, "one_simulated_cycle": {"about": "Cycle 7 of rev-vdW-DF2's simulation at 275 °C, on each nm². Only the largest amounts are given.", "doses": [{"dose": "Ni(CH2CHCH2)Cp", "gases_given_off_less_taken_up": {"H2(g)": 2.6, "Ni(CH2CHCH2)Cp(g)": -2.5, "CpH(g)": 0.48, "CH3CHCH2(g)": 0.23}, "left_after_its_purge": {"cyclo[CH(Si)CHCHCHCH]*": 2.5, "CHCHC*": 2.1, "cyclo[CCCHCHCH]*": 1.8, "Ni*": 0.73, "SiCH2CHCH2*": 0.21}, "change_in_solids": {"Ni2Si(s)": -4.9, "Ni3Si(s)": 2.1, "Ni31Si12(s)": 0.17, "Ni3Si2(s)": -0.026}}, {"dose": "SiHCl3", "gases_given_off_less_taken_up": {"SiHCl3(g)": -76, "SiCl2(g)": 40, "H2(g)": 34, "SiCl4(g)": 34, "HCl(g)": 6.1, "CpH(g)": 0.64, "Ni(CH2CHCH2)Cp(g)": 0.16}, "left_after_its_purge": {"CHCHC*": 2.0, "cyclo[CCCHCHCH]*": 1.6, "cyclo[CH(SiCl2)CHCHCHCH]*": 1.6, "Cl*": 0.7, "cyclo[CH(Si)CHCHCHCH]*": 0.24, "cyclo[CH(SiCl)CHCHCHCH]*": 0.12}, "change_in_solids": {"Ni2Si(s)": 6.0, "Ni3Si(s)": -2.1, "Ni31Si12(s)": -0.17, "Ni3Si2(s)": 0.022}}, {"dose": "H2", "gases_given_off_less_taken_up": {"H2(g)": -6.4, "HCl(g)": 3.9, "CH3CHCH2(g)": 2.0, "CpH(g)": 1.1, "cyclo[CH2CH2CH2CHCH](g)": 0.093, "SiHCl3(g)": 0.03}, "left_after_its_purge": {"cyclo[CCCHCHCH]*": 1.9, "Si*": 1.6, "cyclo[CH(Si)CHCHCHCH]*": 0.34}, "change_in_solids": {}}]}, "simulated_window_up_to_400_°C": {"rev-vdW-DF2": "125 to 400 °C", "r²SCAN+rVV10": "125 to 400 °C", "optB88-vdW": "125 to 400 °C", "RPBE": "100 to 300 °C", "agreement": "All have one, and share 125 to 300 °C.", "rev-vdW-DF2, if every adsorbate crowds every other": "100 to 275 and 400 °C", "rev-vdW-DF2, if a metal atom can join or leave the film with one halogen, as at a kink": "125 to 400 °C", "what the precursor's own deposition leaves of each window if its carbon can also become graphite with no barrier": {"rev-vdW-DF2": "125 to 400 °C", "r²SCAN+rVV10": "125 to 400 °C", "optB88-vdW": "125 to 400 °C", "RPBE": "100 to 300 °C"}, "caveat": "Within rev-vdW-DF2's window, a long dose of the precursor by itself favours solid C. It might go on decomposing on that solid, which the model can't show, so a real window may end far lower.", "solids_within_a_cycle": "At 275 °C rev-vdW-DF2 favours solid C after Ni(CH2CHCH2)Cp, by 1.60 eV an atom; and C after SiHCl3, by 1.29 eV an atom. The model keeps such atoms on top, for another dose to remove, so a real film may be less pure, or that solid.", "self-limited growth, without the window's other conditions": {"rev-vdW-DF2": "50 to 400 °C", "r²SCAN+rVV10": "50 to 400 °C", "optB88-vdW": "50 to 400 °C", "RPBE": "50 to 300 °C"}}}